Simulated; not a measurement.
{"formula": "Sr6SbP3", "space_group": "P2_1/m", "property": "Seebeck coefficient against doping and temperature", "of": {"carriers": "holes"}, "method": {"name": "Boltzmann equation at a constant relaxation time, on HSE06's bands with spin–orbit coupling, as our own script fitted them to its levels and r²SCAN's", "program": "The DFT code and BoltzTraP2 26.3.1", "known_error": "In our only tests with gaps over 1 eV in r²SCAN, on three oxides and TiCoSb, whose gaps reach 2.2 eV, it fell short of all 14 measured coefficients, typically by a third. Our checks add no k-points between the lines that a note describes, so a value can occasionally be off by several times what they show, above all where many bands cross near an edge, as in a supercell."}, "notes": ["Each mass is that of one parabolic band with as many holes and the same conductivity or Seebeck coefficient.", "While one sign of carrier conducts, the coefficient depends on how the relaxation time changes with energy, and not on its length. The second set of values has scattering in proportion to the density of states, which in doped crystals missed measurements by more, nearly always falling short, and sometimes had the wrong sign.", "The highest power factor is sought among the dopings of 10¹⁷ to 10²¹ per cm³ that give the coefficient the carriers' own sign, and leave the Fermi level within 0.5 eV of the gap.", "Doping only moves the Fermi level in the static crystal's bands, which is crude at 10²¹ per cm³. Phonon drag and polarons are left out, and whether the crystal can be so doped or so heated isn't calculated.", "The remaining notes are on the crystal's structure and ground state.", "Without spin–orbit coupling, a narrow gap in r²SCAN+rVV10 of a compound of Sb, Te, Hg or Tl can be too wide as well as too narrow."], "caution": "Some of these results are doubtful; see the notes after them.", "values": {"net_doping_per_cm3": [1e+18, 1e+19, 1e+20, 1e+21], "seebeck_coefficient_microvolt_per_K": {"300 K": [580, 382, 186, 6], "600 K": [629, 430, 230, 14], "900 K": [646, 449, 249, 26]}, "seebeck_coefficient_with_scattering_by_density_of_states_microvolt_per_K": {"300 K": [574, 376, 188, 10], "600 K": [646, 448, 250, 19], "900 K": [644, 467, 267, 27]}, "seebeck_coefficient_by_axis_microvolt_per_K": {"best conducting": {"300 K": [581, 383, 187, 6], "600 K": [629, 431, 231, 14], "900 K": [647, 450, 249, 25]}, "second": {"300 K": [null, null, null, null], "600 K": [null, null, null, null], "900 K": [null, null, null, null]}, "third": {"300 K": [null, null, null, null], "600 K": [null, null, null, null], "900 K": [null, null, null, null]}}, "conductivity_over_relaxation_time_1e18_per_ohm_m_s": {"300 K": [0.048, 0.47, 4.6, 33], "600 K": [0.043, 0.43, 4.2, 30], "900 K": [0.039, 0.39, 3.9, 27]}, "conductivity_over_relaxation_time_by_axis_1e18_per_ohm_m_s": {"best conducting": {"300 K": [0.14, 1.4, 14, 97], "600 K": [0.13, 1.3, 13, 91], "900 K": [0.12, 1.2, 12, 82]}, "second": {"300 K": [null, null, null, null], "600 K": [null, null, null, null], "900 K": [null, null, null, null]}, "third": {"300 K": [null, null, null, null], "600 K": [null, null, null, null], "900 K": [null, null, null, null]}}, "undoped_seebeck_coefficient_microvolt_per_K": {"600 K": -328, "900 K": 44}, "undoped_seebeck_coefficient_with_scattering_by_density_of_states_microvolt_per_K": {"600 K": -1029, "900 K": -610}, "undoped_seebeck_coefficient_by_axis_microvolt_per_K": {"best conducting": {"600 K": 224, "900 K": 374}, "second": {"600 K": -1141, "900 K": -820}, "third": {"600 K": -1131, "900 K": -835}}, "undoped_conductivity_over_relaxation_time_1e18_per_ohm_m_s": {"600 K": 2.8e-05, "900 K": 0.0027}, "undoped_conductivity_over_relaxation_time_by_axis_1e18_per_ohm_m_s": {"best conducting": {"600 K": 5.1e-05, "900 K": 0.0059}, "second": {"600 K": 2.1e-05, "900 K": 0.0013}, "third": {"600 K": 1.3e-05, "900 K": 0.00089}}, "undoped_carriers_of_each_sign_per_cm3": {"600 K": 220000000000000.0, "900 K": 3.5e+16}, "fermi_level_below_the_valence_band_top_eV": {"300 K": [-0.12, -0.06, 0.01, 0.25], "600 K": [-0.28, -0.16, -0.03, 0.25], "900 K": [-0.45, -0.27, -0.08, 0.25]}, "conductivity_mass_in_electron_masses": {"300 K": [0.59, 0.59, 0.61, 0.87], "600 K": [0.66, 0.66, 0.67, 0.93], "900 K": [0.72, 0.72, 0.73, 1.0]}, "seebeck_mass_in_electron_masses": {"300 K": [2.0, 2.0, 1.8, null], "600 K": [1.4, 1.4, 1.3, 0.24], "900 K": [1.1, 1.1, 1.0, 0.29]}, "highest_power_factor_over_relaxation_time_1e10_W_per_m_K2_s": {"300 K": 16, "600 K": 24, "900 K": 26}, "doping_at_that_power_factor_per_cm3": {"300 K": 1e+20, "600 K": 2e+20, "900 K": 2e+20}, "seebeck_coefficient_at_that_power_factor_microvolt_per_K": {"300 K": 171, "600 K": 186, "900 K": 190}, "gap_of_these_bands_eV": 1.28}, "structure": {"cell": {"a": 12.219, "b": 4.603, "c": 12.625, "beta": 106.86}, "sites": [["Sr", "2e", 0.0344, 0.25, 0.399], ["Sr", "2e", 0.099, 0.25, 0.941], ["Sr", "2e", 0.3787, 0.25, 0.5472], ["Sr", "2e", 0.5776, 0.25, 0.9104], ["Sr", "2e", 0.7015, 0.25, 0.2364], ["Sr", "2e", 0.7786, 0.25, 0.7253], ["Sb", "2e", 0.4396, 0.25, 0.3001], ["P", "2e", 0.0498, 0.25, 0.1693], ["P", "2e", 0.335, 0.25, 0.9165], ["P", "2e", 0.817, 0.25, 0.4886]], "relaxed_in": "r²SCAN+rVV10", "starting_structure": "a guess, made by putting other elements into another crystal's structure, and relaxing or resizing it with learned potentials"}, "ground_state": {"method": "r²SCAN+rVV10", "program": "dft", "energy_above_hull_meV_per_atom": 2, "magnetic_order": "none"}, "notes_on_the_results": {"notes": ["The bands are r²SCAN's, corrected by a fit to HSE06's own levels at 47 k-points. Near the edges the fit misses a point that is left out of it by about 8 meV, on average.", "The bands have a gap of 1.28 eV, against a gap of 1.12 eV in r²SCAN with spin–orbit coupling.", "The sums count the calculated bands' states within 1.2 eV of the band edges, with BoltzTraP2's limit on the Fermi function's argument (fd._FD_XMAX) set to 60. For the second set, our script finds the mean squared velocity at each energy in bins of 0.005 meV, on up to eight randomly shifted k-meshes.", "BoltzTraP2 interpolated the bands from 613 k-points that symmetry leaves distinct, and misses further points near the edges by about 1 meV. The crystal's lattice planes lie up to 12.1 Å apart, so each k-point near a band edge was put on a line of 16 across the zone, at right angles to those planes. As a check, the sums were repeated with lines of half as many, and with a Fourier series that is smoother from one line to the next, each time with other random shifts. That changes the given tables of Seebeck coefficients and conductivities by 5% or less, with a coefficient's size taken as at least 86 μV/K and at most 500. Any that it changes by over 5%, or doesn't give, is null, as is an axis's coefficient wherever its conductivity is. So is any mass or power factor that rests on one, or itself changes by over 10%, or whose best doping isn't settled. The values along an axis are null wherever it conducts under 2% as well as the best, since the fit's errors of a few meV can exceed the bands' own dispersion along it. A Seebeck mass is also null where the coefficient is under 10 μV/K in size.", "At 900 K and light doping, the undoped crystal's own electrons and holes shrink the second set's values. Those values then hang on the gap.", "The undoped values hang on the gap, and the coefficient above all on the assumption that electrons and holes have the same relaxation time. At 900 K the two sets disagree even in its sign, so the bands alone don't settle it. At 600 and 900 K they hold only for a perfect crystal, since a real one's defects can outnumber so few carriers. At 300 K so few carriers cross the gap that they aren't given.", "The values without an axis are for grains of all orientations side by side. In so low a symmetry the axes are the conductivity's principal ones, which are found anew at each doping and temperature. It can conduct under 5% as well along the second and along the third as it does at best, so the coefficient there is of little use, and a few carriers of the other sign can set it."]}, "run_times": {"this_property": ["r²SCAN single point (20 atoms, 16 k-points): 22 s on 4 vCPUs (AMD EPYC).", "r²SCAN single point (20 atoms, 60 k-points): 16 s on 16 vCPUs (AMD EPYC).", "r²SCAN single point with band energies (20 atoms, 16 k-points, bands at 55 k-points): 30 s on 16 vCPUs (AMD EPYC).", "r²SCAN single point with band energies (20 atoms, 16 k-points, bands at 5 k-points): 26 s on 4 vCPUs (AMD EPYC).", "r²SCAN+SOC single point with band energies, 7 runs (20 atoms, 16 k-points): from 37 s (bands at 5 k-points) to 95 s (bands at 48 k-points) on 16 vCPUs, summing to 8.8 min.", "Gaussian-process model of a hybrid's correction to the bands, 4 runs: 2 to 3 s each on 4 vCPUs (AMD EPYC), summing to 9 s.", "HSE06+SOC single point with band energies, 6 runs (20 atoms, 8 k-points, light settings): from 93 s to 3.4 min (both of those: bands at 9 k-points) on 32 vCPUs, summing to 16 min.", "r²SCAN+SOC single point with band energies, 6 runs (20 atoms, 16 k-points): from 1.7 min (bands at 72 k-points) to 2.1 min (bands at 73 k-points) on 16 vCPUs (Intel Xeon), summing to 11 min.", "BoltzTraP2, band interpolation and Boltzmann transport, 3 runs (20 atoms, 22 bands): from 16 s (613 irreducible k-points) to 20 s (416 irreducible k-points) on 4 vCPUs (Intel Xeon), summing to 55 s.", "Together these used 14 vCPU-hours."]}}